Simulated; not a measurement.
{"formula": "La2ZnPtO6", "space_group": "P2_1/c", "property": "electronic permittivity and Born charges", "method": {"name": "HSE06 perturbation theory, with the ions held, on the structure from r²SCAN", "program": "dft", "known_error": "In our tests of HSE06 on 19 crystals without moments, the electronic permittivity was typically 2% from the measured one, and at worst 35% too low."}, "notes": ["Those differ slightly, which adds to the error of any difference between the runs, and can by itself fail a check.", "The indices and the reflectance, at normal incidence, hold well below the gap and above the vibrations, and the polarisability is by Clausius and Mossotti's relation. A single permittivity is a mean over directions, and the single index and the reflectance follow from the mean electronic permittivity. The principal indices are listed lowest first, and the birefringence is their spread.", "Tensors have x along a and y in the plane of a and b, and a Born tensor is that of the atom at its site's listed position, with a row for each direction of the field. An element's sites are numbered in the structure's order.", "The structure's stability wasn't tested in HSE06.", "The values leave out spin–orbit coupling.", "The remaining notes are on the crystal's structure and ground state.", "The gap of an oxide of Zn, Cd, In or tetravalent Sn in r²SCAN is often half the real one."], "caution": "Some of these results are doubtful; see the notes after them.", "values": {"electronic_permittivity": 5.15, "refractive_index": 2.27, "principal_refractive_indices": [2.252, 2.273, 2.283], "birefringence": 0.03, "reflectance_below_the_gap": 0.151, "electronic_polarisability_Å3_per_formula_unit": 17.5, "electronic_permittivity_tensor": [[5.18, 0, -0.06], [0, 5.17, 0], [-0.06, 0, 5.1]], "born_charges_e": [{"site": "La", "mean": 4.25, "tensor": [[4.4, -0.31, -0.25], [-0.25, 4.25, 0.06], [0.15, 0.31, 4.11]]}, {"site": "Zn", "mean": 2.92, "tensor": [[2.89, -0.23, 0.31], [0.18, 2.96, 0.04], [-0.27, 0.08, 2.91]]}, {"site": "Pt", "mean": 2.59, "tensor": [[2.61, -0.15, -0.18], [-0.04, 2.53, -0.04], [0.04, 0.04, 2.62]]}, {"site": "O1", "mean": -2.34, "tensor": [[-2.25, -0.24, -0.31], [-0.28, -1.82, 0.18], [-0.46, 0.14, -2.95]]}, {"site": "O2", "mean": -2.33, "tensor": [[-2.72, 0.42, 0.19], [0.51, -2.3, -0.11], [0.19, 0.01, -1.98]]}, {"site": "O3", "mean": -2.34, "tensor": [[-2.18, -0.54, 0.31], [-0.43, -2.88, 0.48], [0.23, 0.35, -1.94]]}]}, "structure": {"cell": {"a": 5.591, "b": 5.7, "c": 9.703, "beta": 125.19}, "sites": [["La", "4e", 0.2607, 0.0494, 0.7495], ["Zn", "2a", 0, 0, 0], ["Pt", "2d", 0.5, 0, 0.5], ["O", "4e", 0.1648, 0.0213, 0.2525], ["O", "4e", 0.2553, 0.7037, 0.0464], ["O", "4e", 0.3462, 0.2106, 0.0475]], "relaxed_in": "r²SCAN", "starting_structure": "a calculated one from the Open Quantum Materials Database"}, "ground_state": {"method": "r²SCAN", "program": "dft", "energy_above_hull_meV_per_atom": 0, "magnetic_order": "none"}, "notes_on_the_results": {"notes": ["The field's k-mesh was a little too coarse. So HSE06's response is corrected by two thirds of the change that r²SCAN shows from that mesh to a converged one, since HSE06's electronic permittivity changed by about that share in our tests. Uncorrected, the mean electronic permittivity is 5.13."]}, "run_times": {"this_property": ["HSE06 single point (20 atoms, 24 k-points): 27 s on 16 vCPUs (AMD EPYC).", "HSE06 DFPT permittivity and Born charges with their ground state (20 atoms, 24 k-points): 16 min on 16 vCPUs (AMD EPYC).", "r²SCAN DFPT permittivity and Born charges with their ground state (20 atoms, 24 k-points): 71 s on 16 vCPUs (AMD EPYC).", "r²SCAN DFPT permittivity and Born charges with their ground state (20 atoms, 75 k-points, further k-points of its own for the field's response): 26 s on 16 vCPUs (AMD EPYC).", "Together these used 4.8 vCPU-hours."]}}